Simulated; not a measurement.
{"formula": "CuMg5O6", "space_group": "C2/m", "property": "relaxed structure and formation energy", "method": {"name": "r²SCAN", "program": "dft", "known_error": "On oxides and halides in our tests, it missed measured formation enthalpies by 0.07 eV per atom and volumes by 1% on average. Its competing phases and elements may have used any of our builds. Put on one zero, their energies agreed within 0.13 meV per atom in nine of ten, but about one magnetic run in fifty ended in another state."}, "notes": ["A learned potential took the relaxation's first steps, and DFT finished it. No distortion of lower symmetry was looked for, except any that an order of spins or orbitals brings, so the crystal may be unstable against one.", "The hull is built from a list of measured and predicted phases of these elements, in the same method. Most of those were relaxed by a learned potential and then loosely by DFT, which in a few left the potential's cell as it was.", "In our tests the cohesive energies of 22 transition metals missed by 0.4 eV per atom on average, and a compound carries its elements' errors in proportion.", "A label such as Mg1 counts that element's sites, in the structure's order.", "The formation energy is relative to fcc Cu, hcp Mg and O₂ molecules.", "Our list of phases has no other structure of this formula, so none was compared.", "Its gap is called direct or indirect in the zone of the magnetic cell, which is twice as large as the crystal's primitive cell and folds its bands.", "r²SCAN can choose the wrong magnetic order, or give one to a crystal that really has none."], "caution": "Some of these results are doubtful; see the notes after them.", "structure": {"cell": {"a": 5.244, "b": 8.795, "c": 5.247, "beta": 112.06}, "sites": [["Cu", "2a", 0, 0, 0], ["Mg", "2d", 0, 0.5, 0.5], ["Mg", "4g", 0, 0.3356, 0], ["Mg", "4h", 0, 0.1631, 0.5], ["O", "4i", 0.266, 0, 0.7349], ["O", "8j", 0.2433, 0.1667, 0.2465]], "relaxed_in": "r²SCAN", "before_relaxation": {"source": "a calculated one from the Alexandria database", "space_group": "C2/m", "cell": {"a": 5.316, "b": 8.896, "c": 5.32, "beta": 112.24}, "sites": [["Cu", "2a", 0, 0, 0], ["Mg", "2d", 0, 0.5, 0.5], ["Mg", "4g", 0, 0.3357, 0], ["Mg", "4h", 0, 0.1624, 0.5], ["O", "4i", 0.2675, 0, 0.7338], ["O", "8j", 0.2432, 0.1673, 0.247]]}}, "values": {"formation_energy_eV_per_atom": -2.564, "energy_above_hull_meV_per_atom": 42, "cohesive_energy_eV_per_atom": 5.02, "band_gap_eV": 1.03, "gap_is_direct": false, "least_direct_gap_eV": 1.06, "density_g_per_cm3": 4.16, "volume_Å3_per_atom": 9.35, "magnetic_order": "antiferromagnetic", "kind_of_order_is_decided_in_this_method": true, "net_moment_μB_per_formula_unit": 0.0, "dimensions_of_bonding": 3, "is_polar": false, "nearest_neighbours_Å": {"Mg–O": 2.04, "Cu–O": 2.05}, "neighbours": {"Cu": "6 O (4 at 2.05 and 2 at 2.31 Å) [CuO₆ octahedron, uneven bonds]", "Mg1": "6 O (2 at 2.04 and 4 at 2.09 Å) [MgO₆ octahedron]", "Mg2": "6 O (2 at 2.06, 2 at 2.07 and 2 at 2.19 Å) [MgO₆ octahedron, angles 87 to 94°]", "Mg3": "6 O (2 at 2.06, 2 at 2.12 and 2 at 2.16 Å) [MgO₆ octahedron, angles 87 to 94°]", "O1": "5 Mg (1 at 2.04 and 4 at 2.06 Å) and 1 Cu at 2.31 Å", "O2": "1 Cu at 2.05 Å and 5 Mg at 2.07 to 2.19 Å"}, "shortest_distances_of_other_pairs_Å": {"Mg–Mg": 2.87, "Cu–Mg": 2.93}, "lowest_mixture_of_other_formulas": [{"formula": "MgO", "space_group": "Fm-3m", "share_of_atoms": 0.833, "formation_energy_eV_per_atom": -2.973, "structure_is_from": "the Materials Project"}, {"formula": "CuO", "space_group": "C2/c", "share_of_atoms": 0.167, "formation_energy_eV_per_atom": -0.771, "structure_is_from": "the Materials Project"}], "energy_above_that_mixture_meV_per_atom": 42}, "notes_on_the_results": {"notes": ["Through its 6 O, Cu shares edges with 12 Mg, and corners with 6 Mg. Through their 6 O, Mg1 and Mg3 each share edges with 2 Cu and 10 Mg, and corners with 2 Cu and 4 Mg (Mg–O–Mg 172 to 178°). Through its 6 O, Mg2 shares edges with 3 Cu and 9 Mg, and corners with 6 Mg (Mg–O–Mg 172 to 178°).", "The relaxed crystal is itself among the listed phases, one from Alexandria.", "Without a U, the gap in r²SCAN of a compound with moments on an open d shell can be several times too narrow."]}, "run_times": {"relaxation_and_ground_state": ["The learned potential PET-MAD, first guess at the structure, which DFT may not use (12 atoms): 10 s on 4 vCPUs (AMD EPYC).", "r²SCAN single point, 5 runs (12 atoms): from 8 s (180 k-points, light settings) to 13 s (192 k-points, spin-polarised, light settings) on 4 vCPUs (AMD EPYC), summing to 57 s.", "r²SCAN single point, 9 runs (spin-polarised): from 8 s (24 atoms, 96 k-points, light settings) to 18 s (12 atoms, 392 k-points) on 16 vCPUs, summing to 1.7 min.", "r²SCAN relaxation (12 atoms, 180 k-points, spin-polarised, 6 steps): 10 s on 16 vCPUs (AMD EPYC).", "r²SCAN single point with band energies, 3 runs (24 atoms, 196 k-points, spin-polarised): from 16 s (bands at 17 k-points) to 20 s (bands at 45 k-points) on 16 vCPUs, summing to 55 s.", "Together these used 49 vCPU-minutes."]}}